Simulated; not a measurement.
{"formula": "MnCO3", "space_group": "R-3c", "property": "altermagnetism and spin splitting", "method": {"name": "r²SCAN+U (U = 1.7 eV on Mn)", "program": "dft", "known_error": "Its classing of a given order agreed with a second analysis for all 137 antiferromagnets in our tests, and r²SCAN overstated the largest splitting by 40% in the one metal that we set against photoemission (Yang et al., arXiv:2405.12575)."}, "notes": ["In the calculated order, spins are opposed in all of the Mn–Mn pairs at 3.80 Å and in none at 4.79 Å. The real crystal's pattern can be another.", "A mean splitting is over a k-mesh with points where symmetry allows no splitting, which in our tests made it typically 5% too low, and can hide most of a small one.", "The search can miss an order that alternates from cell to cell, which would be no altermagnet. In our tests on 166 altermagnets that such a search had put below all other sorts of order, a missed one cut that lead by over 25% in a quarter of them, and lay below the altermagnet in two.", "The remaining notes are on the crystal's structure and ground state.", "In our tests on oxides of divalent Mn or Ni, the gap in r²SCAN with a U was mostly too narrow, by up to 1.8 eV.", "r²SCAN+U can choose the wrong magnetic order, or give one to a crystal that really has none."], "values": {"is_altermagnet": true, "largest_spin_moment_within_a_sphere_μB": 4.31, "wave_type": "g", "mean_splitting_in_the_top_1_eV_of_filled_states_eV": 0.014, "mean_splitting_in_the_bottom_1_eV_of_empty_states_eV": 0.015, "largest_splitting_in_those_filled_states_eV": 0.066, "is_clearly_below_other_sorts_of_order": true, "best_other_order_less_best_altermagnet_meV_per_magnetic_atom": 3.5}, "measured": ["Measured: ordered moment 5 μB (calcite, for Mn)."], "structure": {"cell": {"a": 4.788, "c": 15.629}, "sites": [["Mn", "6b", 0, 0, 0], ["C", "6a", 0, 0, 0.25], ["O", "18e", 0.2686, 0, 0.25]], "relaxed_in": "r²SCAN+U (U = 1.7 eV on Mn)", "starting_structure": "a measured one from the Crystallography Open Database"}, "ground_state": {"method": "r²SCAN+U", "program": "dft", "energy_above_hull_meV_per_atom": 0, "magnetic_order": "antiferromagnetic"}, "notes_on_the_results": {"notes": ["It is an altermagnet, of g-wave type. No translation or inversion takes one spin's atoms to the other's, but a twofold rotation does. So the two spins' bands are split, with a sign that changes across four surfaces through Γ. Of the orders that were searched, the best that isn't an altermagnet lies 3.5 meV per Mn higher. That compares the best order of each sort on the structure and k-points of the search's rougher runs, and so leaves out what each gains by relaxing.", "The splittings leave out spin–orbit coupling, and are between each band and the same band of the other spin at its k-point. The largest splitting found in the top 1 eV of the filled states is 0.066 eV, between −0.28 and −0.22 eV from the valence top, at a point near k = (0.13, 0.4, 0.33). Bands are paired in order of energy, which understates a splitting where they cross. Here k is in the reciprocal axes of the conventional cell."]}}